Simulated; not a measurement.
{"formula": "BaSrAu", "space_group": "Pbca", "property": "Mössbauer parameters", "of": {"nucleus": "197Au"}, "method": {"name": "r²SCAN", "program": "dft", "known_error": "Those of linear gold(I) were 11 to 38% too small, and those of square-planar gold(III) up to 1.9 mm/s off, most of all where the measured one is near zero."}, "notes": ["Spin–orbit coupling is left out, which can move the gradients at and beside Au. In our tests it moved some heavy elements' by next to nothing, and Bi's in Bi₂Se₃ by over half.", "The line was fitted to shifts from −1.47 to +2.45 mm/s, so one outside that range may be further off."], "caution": "The crystal's structure or ground state is in some doubt; see the notes after the results.", "values": {"sites": {"Au": {"isomer_shift_mm_per_s": null, "quadrupole_splitting_mm_per_s": -0.89, "Vzz_1e21_V_per_m2": -8.0, "asymmetry": 0.52, "Vzz_axis": "at 84° to its shortest bond (to Sr)"}}}, "structure": {"cell": {"a": 7.812, "b": 15.36, "c": 8.12}, "sites": [["Ba", "8c", 0.0084, 0.0322, 0.2351], ["Sr", "8c", 0.1579, 0.7112, 0.8774], ["Au", "8c", 0.2173, 0.1132, 0.5521]], "relaxed_in": "r²SCAN", "starting_structure": "a guess, made by putting other elements into another crystal's structure, and relaxing or resizing it with learned potentials"}, "ground_state": {"method": "r²SCAN", "program": "dft", "energy_above_hull_meV_per_atom": 11, "magnetic_order": "none"}, "notes_on_the_results": {"notes": ["The parameters are for atoms at rest. Velocities are for the γ ray of 77.3 keV. The splitting has the sign of eQVzz, for the ground level's tabulated quadrupole moment Q of +547 mb (Stone, IAEA, INDC(NDS)-0833, 2021).", "At Au the isomer shift comes out as +7.63 mm/s.", "By Löwdin's projections in the DFT code, Au's d orbitals hold 9.69 electrons, and dxy + dx²−y² − (dxz + dyz)/2 − dz² is −0.01, with z along the axis of Vzz. These counts move charge from anions to cations, so they compare only between sites with like neighbours, and to about 0.03 electron. A positive imbalance makes Vzz more positive, but uneven p orbitals, which aren't counted, often outweigh it.", "The isomer shift is against a source in Pt, from the density at the nucleus by a straight line that is fitted to the measured shifts of 12 sites. It misses those by nearly a fifth of their range, so the shift isn't given as a value.", "The remaining notes are on the crystal's structure and ground state.", "Learned potentials relaxed some other structures of this formula and put them higher, and DFT didn't calculate them, so one may still be lower."]}, "run_times": {"this_property": ["r²SCAN single point with electric field gradients (24 atoms, 192 k-points): 43 s on 16 vCPUs (Intel Xeon).", "r²SCAN single point with electric field gradients on a coarser k-mesh as a check (24 atoms, 100 k-points): 3.0 min on 4 vCPUs (Intel Xeon).", "r²SCAN single point (24 atoms, 100 k-points): 34 s on 16 vCPUs (AMD EPYC).", "Together these used 33 vCPU-minutes."]}}